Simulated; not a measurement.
{"formula": "CeYCu2O2S2", "space_group": "P4mm", "property": "relaxed structure and formation energy", "method": {"name": "r²SCAN", "program": "dft", "known_error": "On compounds other than oxides and halides in our tests, it missed measured formation enthalpies by 0.06 eV per atom and volumes by 1.6% on average. Its competing phases and elements may have used any of our builds. Put on one zero, their energies agreed within 0.13 meV per atom in nine of ten, but about one magnetic run in fifty ended in another state."}, "notes": ["A learned potential took the relaxation's first steps, and DFT finished it. No distortion of lower symmetry was looked for, except any that an order of spins or orbitals brings, so the crystal may be unstable against one.", "In our tests the cohesive energies of 22 transition metals missed by 0.4 eV per atom on average, and a compound carries its elements' errors in proportion.", "A label such as S1 counts that element's sites, in the structure's order.", "r²SCAN leaves the 4f electron of trivalent Ce at the Fermi level, which can make an insulator a metal. A partly filled 4f shell has several states in r²SCAN, and a calculation can end in one that is up to 0.1 eV per atom above the lowest.", "Beside the open 4f shell of trivalent Ce, Eu or Yb, the gap in r²SCAN usually opens at the 4f levels, and was 4 to 8 times too narrow in our tests on five oxides.", "r²SCAN can choose the wrong magnetic order, or give one to a crystal that really has none.", "The moment on Ce is the spin alone, without the orbital moment, which opposes the spin and is usually larger."], "caution": "Some of these results are doubtful; see the notes after them.", "values": {"formation_energy_eV_per_atom": -2.223, "cohesive_energy_eV_per_atom": 5.66, "band_gap_eV": 0.25, "gap_is_direct": false, "least_direct_gap_eV": 0.27, "density_g_per_cm3": 5.95, "volume_Å3_per_atom": 15.79, "magnetic_order": "ferromagnetic", "kind_of_order_is_decided_in_this_method": false, "net_moment_μB_per_formula_unit": 1.0, "dimensions_of_bonding": 3, "is_polar": true, "nearest_neighbours_Å": {"Y–O": 2.23, "Ce–O": 2.33, "Cu–S": 2.38}, "neighbours": {"Ce": "4 O at 2.33 Å and 4 S at 3.17 Å", "Y": "4 O at 2.23 Å and 4 S at 3.18 Å", "Cu": "4 S (2 at 2.38 and 2 at 2.41 Å) and 4 Cu at 2.74 Å [CuS₄ tetrahedron]", "O": "2 Y at 2.23 Å and 2 Ce at 2.33 Å", "S1": "4 Cu at 2.38 Å and 4 Y at 3.18 Å", "S2": "4 Cu at 2.41 Å and 4 Ce at 3.17 Å"}, "shortest_distances_of_other_pairs_Å": {"Y–Cu": 3.57, "Ce–Cu": 3.59, "Ce–Y": 3.64, "Ce–Ce": 3.87, "Y–Y": 3.87}}, "structure": {"cell": {"a": 3.875, "c": 8.412}, "sites": [["Ce", "1a", 0, 0, 0], ["Y", "1b", 0.5, 0.5, 0.2843], ["Cu", "2c", 0.5, 0, 0.6406], ["O", "2c", 0.5, 0, 0.1536], ["S", "1a", 0, 0, 0.4753], ["S", "1b", 0.5, 0.5, 0.8105]], "relaxed_in": "r²SCAN", "before_relaxation": {"source": "a calculated one from the Open Quantum Materials Database", "space_group": "P4mm", "cell": {"a": 3.914, "c": 8.429}, "sites": [["Ce", "1a", 0, 0, 0], ["Y", "1b", 0.5, 0.5, 0.2884], ["Cu", "2c", 0.5, 0, 0.6433], ["O", "2c", 0.5, 0, 0.1593], ["S", "1a", 0, 0, 0.4819], ["S", "1b", 0.5, 0.5, 0.8153]]}}, "notes_on_the_results": {"notes": ["Through its 4 O and 4 S, Ce shares faces with 4 Ce, edges with 4 Y and 4 Cu, and corners with 4 Ce and 8 Cu. Through its 4 O and 4 S, Y shares faces with 4 Y, edges with 4 Ce and 4 Cu, and corners with 4 Y and 8 Cu. Through its 4 S, Cu shares edges with 2 Ce, 2 Y and 4 Cu, and corners with 4 Ce, 4 Y and 4 Cu (Cu–S–Cu 107 to 109°).", "The formation energy is relative to fcc Ce, hcp Y (ferromagnetic in r²SCAN, unlike the real metal; the moments lower that metal by about 40 meV per Y atom), fcc Cu, O₂ molecules and orthorhombic S₈.", "No energy above the hull was calculated in this method.", "The magnetic order is undecided, since the lowest states are too close to rank with confidence.", "An order of the f orbitals shifts atoms by up to 0.02 Å, which is averaged out in the structure that is given. Before that averaging, Ce has 4 O (1 at 2.31, 2 at 2.33 and 1 at 2.35 Å).", "The band gap is indirect, from a point near k = (0.13, 0, 0.5) to Z. At their nearest, the two edges' k-points lie 0.20 Å⁻¹ apart. Both edges of the gap belong to the majority spin. The least direct gap within one spin lies at Z. Here k is in the reciprocal axes of the conventional cell.", "The f electrons can settle in several states here, and a plain start needn't reach the lowest. So after a first relaxation and search of the magnetic orders, the DFT code searched for it, on coarse settings and with no symmetry imposed. The r²SCAN structure and order were then found again, starting from that search's orbitals, which may have less symmetry than the structure that is given. A lower state may still exist, as in a larger cell. Each search of the orbitals was also tried with a negligible U, of 10⁻⁶ eV, which can change where it ends. The crystal isn't compared with competing phases, since their orbitals weren't searched in that way."]}, "run_times": {"relaxation_and_ground_state": ["The learned potential PET-MAD, first guess at the structure, which DFT may not use (8 atoms): 11 s on 4 vCPUs (Intel Xeon).", "r²SCAN single point, 25 runs: from 15 s (8 atoms, 72 k-points, spin-polarised) to 20 min (16 atoms, 72 k-points, spin-polarised) on 4 vCPUs, summing to 96 min.", "r²SCAN single point, 8 runs (spin-polarised): from 31 s (16 atoms, 196 k-points, light settings) to 6.7 min (32 atoms, 100 k-points) on 16 vCPUs, summing to 18 min.", "r²SCAN single point (8 atoms, 144 k-points, spin-polarised): 1.9 min on 8 vCPUs (Intel Xeon).", "r²SCAN relaxation, 3 runs (spin-polarised): from 2.0 min (8 atoms, 294 k-points, 7 steps) to 12 min (32 atoms, 49 k-points, 6 steps) on 16 vCPUs (Intel Xeon), summing to 18 min.", "r²SCAN relaxation, 4 runs (spin-polarised): from 16 min (8 atoms, 294 k-points, 6 steps) to 51 min (8 atoms, 144 k-points, 16 steps) on 4 vCPUs (Intel Xeon), summing to 2.1 h.", "r²SCAN single point (8 atoms, 294 k-points, light settings): 12 s on 4 vCPUs (Intel Xeon).", "r²SCAN search for the lowest filling of the orbitals, 2 runs (8 atoms, 18 k-points, spin-polarised, light settings): 20 to 31 s each on 8 vCPUs (Intel Xeon).", "r²SCAN search for the lowest filling of the orbitals, 4 runs (18 k-points, spin-polarised, light settings): from 24 s (8 atoms) to 2.2 min (16 atoms) on 4 vCPUs (Intel Xeon), summing to 5.0 min.", "r²SCAN single point with band energies, 2 runs (8 atoms, 320 k-points, spin-polarised): 9.4 min (bands at 38 k-points) and 21 min (bands at 490 k-points) on 4 vCPUs (Intel Xeon).", "Together these used 27 vCPU-hours."]}}